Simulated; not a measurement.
{"formula": "Sr3P", "space_group": "Pnma", "property": "relaxed structure and formation energy", "method": {"name": "r²SCAN+rVV10", "program": "dft", "known_error": "On layered crystals in our tests, it missed measured formation enthalpies by 0.08 eV per atom and volumes by 1.9% on average. Its competing phases and elements may have used any of our builds. Put on one zero, their energies agreed within 0.13 meV per atom in nine of ten, but about one magnetic run in fifty ended in another state."}, "notes": ["A learned potential took the relaxation's first steps, and DFT finished it. No distortion of lower symmetry was looked for, except any that an order of spins or orbitals brings, so the crystal may be unstable against one.", "The hull is built from a list of measured and predicted phases of these elements, in the same method. Most of those were relaxed by a learned potential and then loosely by DFT, which in a few left the potential's cell as it was.", "A label such as Sr1 counts that element's sites, in the structure's order.", "The formation energy is relative to fcc Sr (ferromagnetic in r²SCAN+rVV10, unlike the real metal; the moments lower that metal by about 8 meV per Sr atom) and black P (measured enthalpies usually start from red P or else from white P, which lies higher)."], "caution": "Some of these results are doubtful; see the notes after them.", "structure": {"cell": {"a": 7.895, "b": 11.081, "c": 7.044}, "sites": [["Sr", "4c", 0.0473, 0.25, 0.1714], ["Sr", "8d", 0.1625, 0.0758, 0.6831], ["P", "4c", 0.3734, 0.25, 0.9251]], "relaxed_in": "r²SCAN+rVV10", "before_relaxation": {"source": "a calculated one from the Alexandria database", "space_group": "Pnma", "cell": {"a": 7.916, "b": 11.245, "c": 7.127}, "sites": [["Sr", "4c", 0.0565, 0.25, 0.1767], ["Sr", "8d", 0.1677, 0.0789, 0.6892], ["P", "4c", 0.3812, 0.25, 0.9289]]}}, "values": {"formation_energy_eV_per_atom": -0.73, "energy_above_hull_meV_per_atom": 81, "cohesive_energy_eV_per_atom": 3.07, "band_gap_eV": 0.0, "states_at_fermi_level_per_eV_per_atom": 0.13, "unenhanced_sommerfeld_coefficient_mJ_per_K2_per_mol_of_atoms": 0.31, "density_g_per_cm3": 3.17, "volume_Å3_per_atom": 38.51, "magnetic_order": "ferromagnetic", "kind_of_order_is_decided_in_this_method": false, "net_moment_μB_per_formula_unit": 0.99, "dimensions_of_bonding": 2, "is_polar": false, "nearest_neighbours_Å": {"Sr–P": 3.07}, "neighbours": {"Sr1": "2 P at 3.10 and 3.16 Å (150° apart) [1 more P at 4.42 Å]", "Sr2": "2 P at 3.07 and 3.09 Å (98° apart) [1 more P at 4.05 Å]", "P": "6 Sr at 3.07 to 3.16 Å [PSr₆ trigonal prism]"}, "shortest_distances_of_other_pairs_Å": {"Sr–Sr": 3.86}, "lowest_mixture_of_other_formulas": [{"formula": "Sr5P3", "space_group": "P6_3/mcm", "share_of_atoms": 0.667, "formation_energy_eV_per_atom": -1.217, "structure_is_by_analogy": true}, {"formula": "Sr", "share_of_atoms": 0.333}], "energy_above_that_mixture_meV_per_atom": 81}, "notes_on_the_results": {"notes": ["The states at the Fermi level are averaged over about 0.1 eV. Its bands overlap so little that this average may be what gives it most of them, so they and the Sommerfeld coefficient are only rough.", "A rougher run with slight opposed spins ended close enough in energy to parallel spins that those may not be the lowest, so the kind of order isn't decided.", "The strongest bonds, judged by their lengths, form layers, and the shortest contact between those is Sr–Sr at 4.01 Å.", "Another structure of this formula, one from Alexandria in space group R-3m, lies 6 meV per atom below the crystal. That structure has a formation energy of −0.736 eV per atom and 45.9 Å³ per atom, and is listed with 4 atoms in its primitive cell. On its own mesh of k-points, that structure's gap is zero in r²SCAN+rVV10 (a full calculation may find another magnetic order, and a gap that differs by about 1 eV).", "DFT often gives a metal weak moments that the real one lacks, so this one's may not be real.", "It has no gap, as the valence and conduction bands overlap, by at least 0.16 eV.", "Its bands, in r²SCAN+rVV10, touch or overlap only slightly, and that functional can close a real gap.", "The Sr–Sr contact of 4.01 Å isn't counted as a bond, but is at most 5% longer than the bonds in Sr metal, so the crystal's bonding may well be three-dimensional after all."]}, "run_times": {"relaxation_and_ground_state": ["The learned potential PET-MAD, first guess at the structure, which DFT may not use (16 atoms): 16 s on 4 vCPUs (AMD EPYC).", "r²SCAN+rVV10 single point (16 atoms, 18 k-points, spin-polarised): 47 s on 4 vCPUs (Intel Xeon).", "r²SCAN+rVV10 single point, 10 runs (16 atoms, 90 k-points, light settings): from 8 s to 95 s (spin-polarised) on 16 vCPUs (Intel Xeon), summing to 6.9 min.", "r²SCAN+rVV10 relaxation, 4 runs (16 atoms): from 12 s (72 k-points, 7 steps) to 89 s (72 k-points, spin-polarised, 7 steps) on 16 vCPUs, summing to 2.1 min.", "r²SCAN+rVV10 single point with band energies, 2 runs (16 atoms, 150 k-points, spin-polarised): 47 s (bands at 17 k-points) and 78 s (bands at 102 k-points) on 16 vCPUs (Intel Xeon).", "Together these used 3.0 vCPU-hours."]}}